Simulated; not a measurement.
{"material": "amorphous SiO₂/largely crystalline HfO₂ with an oxide layer of 75% Nd and 25% Sm", "family": "dipole layers between amorphous silica and largely crystalline hafnia", "design": {"dopant": "Sm", "codopant": "Nd", "share": 75}, "added_cations_1e14_per_cm2": {"Nd": 5.44, "Sm": 1.81}, "method": "Learned potentials made this structure. NEP89 quenched the two films, and PET-MAD relaxed them, and then, with every mass set to 25 u, melted the middle of the stack at 5000 K, held it at 3200 K for 4.5 ps, cooled it to 1400 K in 9 ps and then to 100 K, and relaxed it. r²SCAN in our DFT code at 500 eV (PAW, Γ point, dipole correction) then relaxed it for up to 12 steps, towards 0.12 eV/Å. Atoms tagged 0 stayed where the potentials put them, and those tagged 2 moved as one body. The undoped stacks' and crystalline oxides' values were calculated beforehand in our DFT code, with the same PAW files. A threshold shift is the vacuum step of a blank, which is the same stack with a layer of HfO₂, less this stack's. The learned potential is poor for open 4f shells, so it melted La in place of Nd, and only the DFT relaxation tells the two apart. There Nd is trivalent, with its 4f electrons held in the core, so their levels are left out of the gap. The learned potential is poor for open 4f shells, so it melted Y in place of Sm, and only the DFT relaxation tells the two apart. There Sm is trivalent, with its 4f electrons held in the core, so their levels are left out of the gap.", "check_against_measurements": "This method missed its check: for six elements, differences between mean shifts were 0.32 V off, where 0.25 was allowed and predicting no change gives 0.44. That supports a large change's direction, and not its size. The other quantities are unchecked. No measured shift was compared for Nd. No measured shift was compared for Sm.", "limits": "There is no silicon channel, gate metal or fixed charge, and the layer was put at the interface by hand. The potentials have no explicit long-range electrostatics. PET-MAD's energies favour large dipoles more than r²SCAN's do, so it probably exaggerates differences between layers. The slab's free faces can set its gap. The melt's height is fixed by an assumed volume for each oxide, which the added thickness mostly repeats.", "note": "This is one small glass. Its step scatters from glass to glass by 0.6 to 1.2 V, depending on the layer, so only the mean of many is a prediction. A state's shares are as our DFT code divides it among the atoms, and another division would give other shares.", "caution": "Some of these results are doubtful; see the notes after them.", "zero_of_the_shifts": "The blank only adds HfO₂ to HfO₂, which should shift nothing, yet its vacuum step lies 0.26 ± 0.05 V from that of the stack with no layer, for an unknown cause. So the zero of these shifts is unsure by about that much, and those from the blank were mostly more negative than the measured ones.", "threshold_shift_of_all_cells_V": {"mean": -0.48, "standard_error": 0.07, "cells": 128, "mean_from_the_stack_with_no_layer": -0.215}, "r2SCAN": {"vacuum_step_hafnia_less_silica_eV": -0.921, "slab_gap_eV": 3.961, "highest_filled_state_shares": {"Si": 0.0, "O": 0.95, "Hf": 0.05, "Nd": 0.0, "Sm": 0.0}, "lowest_empty_state_shares": {"Si": 0.04, "O": 0.62, "Hf": 0.17, "Nd": 0.17, "Sm": 0.01}, "threshold_shift_V": -0.471, "largest_force_left_eV_per_angstrom": 0.617, "dopants": {"Nd": {"effective_coordination_number": 5.37, "oxygen_bond_angstrom": 2.368, "share_of_its_oxygens_on_Si": 0.54, "share_of_its_oxygens_on_Hf": 0.46}, "Sm": {"effective_coordination_number": 4.93, "oxygen_bond_angstrom": 2.313, "share_of_its_oxygens_on_Si": 0.5, "share_of_its_oxygens_on_Hf": 0.42}}, "Si_O_Si_bridges": 42, "oxygens_on_one_Si": 12, "O_O_bonds": 0}, "structure_from_the_learned_potentials": {"cell_angstrom": [10.5, 10.5, 29.0], "elements": "Si O O O O O O O O O Si Si O Si O O O O O Si O O Si Si Si O O Si O O O O O Si Si Si Si O O O Si O Si O O Si O Si O O O O O O O Si Si O O Si O Si Si O O Si O O O O O Si Hf Hf O Hf Hf O O O Hf O Hf O O O O O O O O O O O Hf Hf O O O O O O O O O O O Hf O O O Hf O Hf Hf O Hf O O Hf O Hf Hf O O Hf O O Hf O O Hf Hf O Hf O O O Hf O Hf O O Hf O O O O Nd Nd Nd O Nd O O O O O Sm Nd Nd Sm O O", "tags": "01001000000011111010000110011010001111010101011010101011001001100001111011121212221222222221112211222112122112121211121212221112211121211112122111111111111111111111", "positions_angstrom": [[1.001, 0.464, 6.024], [0.853, 9.293, 9.804], [0.733, 9.462, 5.397], [10.414, 1.648, 5.682], [2.618, 9.132, 11.916], [9.079, 9.995, 8.361], [3.467, 5.588, 7.236], [7.79, 6.24, 5.036], [2.524, 7.428, 5.411], [0.857, 7.606, 7.349], [3.625, 1.691, 6.487], [9.263, 5.832, 5.618], [0.13, 1.236, 9.813], [3.683, 8.121, 12.623], [10.162, 2.484, 11.927], [8.039, 3.902, 12.011], [6.227, 5.654, 11.747], [1.061, 4.887, 7.585], [3.44, 5.281, 16.402], [0.24, 6.236, 7.978], [2.949, 3.075, 6.974], [9.174, 3.035, 7.715], [0.988, 7.881, 5.746], [7.626, 5.235, 11.106], [0.727, 1.431, 11.306], [4.939, 6.402, 5.088], [7.831, 2.153, 5.658], [3.74, 4.316, 15.125], [0.099, 6.454, 9.556], [4.55, 7.909, 7.168], [4.655, 1.522, 10.115], [6.599, 3.22, 7.715], [0.977, 0.293, 7.63], [2.572, 4.368, 7.848], [8.58, 2.447, 11.493], [0.094, 10.407, 8.888], [10.323, 6.434, 11.148], [7.216, 9.055, 10.223], [10.41, 6.859, 5.026], [5.229, 8.37, 11.955], [3.802, 6.824, 6.203], [8.108, 2.323, 9.946], [9.294, 2.764, 6.092], [7.722, 4.782, 9.529], [5.089, 1.95, 5.82], [5.675, 8.532, 10.42], [2.962, 4.302, 9.388], [7.906, 3.385, 8.692], [4.442, 3.389, 11.854], [3.947, 0.714, 7.721], [4.405, 1.026, 12.778], [9.305, 6.053, 7.243], [0.466, 0.01, 12.094], [6.349, 5.993, 7.198], [0.491, 5.229, 11.896], [3.906, 1.901, 11.524], [7.565, 9.588, 8.692], [6.233, 4.165, 5.261], [0.27, 7.842, 11.862], [6.339, 5.727, 5.591], [6.504, 0.295, 8.466], [4.936, 0.441, 8.957], [1.077, 9.147, 11.414], [2.498, 0.951, 5.576], [7.126, 8.416, 7.673], [6.422, 2.822, 6.128], [9.533, 4.225, 5.366], [8.69, 6.415, 11.379], [5.566, 7.13, 9.517], [2.266, 1.849, 11.363], [4.634, 9.499, 9.655], [5.906, 7.376, 7.903], [1.781, 2.427, 19.93], [8.724, 2.786, 19.878], [3.994, 8.401, 14.195], [8.796, 6.987, 23.545], [5.302, 8.086, 19.859], [1.793, 8.241, 21.961], [7.07, 1.59, 20.109], [1.796, 0.266, 22.156], [3.545, 9.653, 22.445], [5.295, 8.241, 21.963], [5.345, 2.836, 19.823], [0.048, 5.837, 23.969], [3.545, 3.03, 23.916], [8.796, 5.514, 22.159], [0.046, 8.277, 23.918], [5.294, 2.99, 21.96], [7.041, 3.029, 23.915], [7.045, 8.279, 23.92], [3.547, 0.59, 23.969], [3.311, 9.853, 16.798], [0.019, 3.928, 16.412], [1.831, 3.639, 18.378], [3.546, 4.402, 22.445], [0.046, 9.652, 22.447], [3.651, 1.643, 20.058], [0.476, 6.817, 15.369], [0.046, 3.028, 23.914], [7.044, 0.59, 23.974], [1.796, 2.992, 21.96], [5.534, 9.315, 18.287], [3.596, 4.183, 20.315], [3.546, 5.839, 23.972], [3.717, 9.378, 20.222], [8.795, 8.241, 21.963], [5.297, 0.266, 22.155], [10.441, 10.432, 18.591], [7.91, 3.539, 15.085], [5.294, 5.516, 22.156], [7.159, 6.594, 16.224], [7.045, 9.652, 22.449], [6.507, 0.792, 14.897], [1.797, 6.986, 23.543], [9.002, 2.668, 16.392], [8.746, 1.283, 18.049], [7.026, 0.154, 18.705], [8.794, 0.265, 22.16], [6.992, 6.919, 19.78], [5.296, 1.737, 23.543], [7.055, 4.124, 20.287], [8.795, 1.737, 23.545], [5.295, 6.987, 23.545], [7.044, 5.84, 23.969], [5.386, 1.332, 18.216], [3.759, 0.098, 18.638], [5.034, 5.028, 14.37], [0.046, 0.589, 23.97], [1.797, 1.738, 23.543], [8.611, 3.883, 18.118], [10.317, 9.305, 20.202], [0.148, 4.943, 18.266], [7.044, 4.403, 22.444], [10.42, 4.203, 20.17], [0.046, 4.402, 22.444], [8.516, 9.231, 18.225], [0.522, 9.113, 17.199], [7.096, 9.412, 20.345], [8.716, 7.989, 19.85], [1.798, 5.516, 22.153], [8.133, 0.193, 14.079], [3.542, 8.28, 23.915], [8.795, 2.991, 21.961], [3.402, 5.06, 18.46], [4.287, 2.781, 15.332], [1.794, 0.754, 18.595], [5.236, 4.097, 18.242], [1.657, 6.244, 18.246], [6.225, 6.972, 14.219], [2.319, 7.713, 16.501], [6.117, 3.038, 13.68], [3.299, 6.63, 12.25], [9.184, 7.936, 16.262], [7.854, 1.33, 12.4], [2.435, 4.241, 14.197], [10.4, 1.597, 20.008], [9.326, 6.555, 18.485], [7.977, 8.749, 14.297], [6.976, 5.456, 18.187], [4.223, 0.438, 15.034], [0.379, 4.866, 14.134], [4.147, 5.255, 10.884], [9.413, 0.976, 15.31], [4.404, 6.753, 18.74]]}, "structure_after_r2SCAN": {"cell_angstrom": [10.5, 10.5, 29.0], "elements": "Si O O O O O O O O O Si Si O Si O O O O O Si O O Si Si Si O O Si O O O O O Si Si Si Si O O O Si O Si O O Si O Si O O O O O O O Si Si O O Si O Si Si O O Si O O O O O Si Hf Hf O Hf Hf O O O Hf O Hf O O O O O O O O O O O Hf Hf O O O O O O O O O O O Hf O O O Hf O Hf Hf O Hf O O Hf O Hf Hf O O Hf O O Hf O O Hf Hf O Hf O O O Hf O Hf O O Hf O O O O Nd Nd Nd O Nd O O O O O Sm Nd Nd Sm O O", "tags": "01001000000011111010000110011010001111010101011010101011001001100001111011121212221222222221112211222112122112121211121212221112211121211112122111111111111111111111", "positions_angstrom": [[1.001, 0.464, 6.024], [0.797, 9.272, 9.792], [0.733, 9.462, 5.397], [10.414, 1.648, 5.682], [2.543, 9.088, 11.851], [9.079, 9.995, 8.361], [3.467, 5.588, 7.236], [7.79, 6.24, 5.036], [2.524, 7.428, 5.411], [0.857, 7.606, 7.349], [3.625, 1.691, 6.487], [9.263, 5.832, 5.618], [0.158, 1.236, 9.83], [3.719, 8.293, 12.653], [10.068, 2.45, 11.955], [7.82, 3.758, 12.012], [6.056, 5.61, 11.712], [1.061, 4.887, 7.585], [3.016, 4.888, 15.993], [0.24, 6.236, 7.978], [2.949, 3.075, 6.974], [9.174, 3.035, 7.715], [0.988, 7.881, 5.746], [7.464, 5.145, 11.126], [0.678, 1.397, 11.347], [4.939, 6.402, 5.088], [7.831, 2.153, 5.658], [3.599, 4.026, 14.75], [0.01, 6.456, 9.547], [4.55, 7.909, 7.168], [4.517, 1.275, 10.16], [6.599, 3.22, 7.715], [0.977, 0.293, 7.63], [2.572, 4.368, 7.848], [8.474, 2.366, 11.469], [0.082, 10.418, 8.884], [10.297, 6.369, 11.142], [7.232, 9.072, 10.232], [10.41, 6.859, 5.026], [5.216, 8.407, 11.896], [3.802, 6.824, 6.203], [8.108, 2.272, 9.904], [9.294, 2.764, 6.092], [7.702, 4.746, 9.557], [5.089, 1.95, 5.82], [5.705, 8.467, 10.369], [2.889, 4.276, 9.407], [7.906, 3.385, 8.692], [4.592, 3.017, 11.91], [3.947, 0.714, 7.721], [4.31, 0.636, 12.818], [9.305, 6.053, 7.243], [0.37, -0.04, 12.092], [6.349, 5.993, 7.198], [0.747, 5.264, 11.783], [3.882, 1.596, 11.612], [7.565, 9.588, 8.692], [6.233, 4.165, 5.261], [0.15, 7.818, 11.838], [6.339, 5.727, 5.591], [6.504, 0.295, 8.466], [4.92, 0.342, 8.929], [0.986, 9.106, 11.397], [2.498, 0.951, 5.576], [7.126, 8.416, 7.673], [6.422, 2.822, 6.128], [9.533, 4.225, 5.366], [8.702, 6.155, 11.501], [5.7, 7.093, 9.497], [2.221, 1.809, 11.511], [4.653, 9.359, 9.527], [5.906, 7.376, 7.903], [1.508, 1.943, 19.585], [8.467, 2.287, 19.526], [4.147, 8.554, 14.193], [8.549, 6.463, 23.182], [5.086, 7.573, 19.489], [1.545, 7.717, 21.598], [6.79, 1.093, 19.69], [1.549, -0.257, 21.792], [3.298, 9.129, 22.081], [5.048, 7.717, 21.6], [5.084, 2.362, 19.45], [-0.199, 5.313, 23.605], [3.298, 2.506, 23.552], [8.548, 4.991, 21.796], [-0.202, 7.753, 23.554], [5.046, 2.467, 21.596], [6.794, 2.505, 23.552], [6.798, 7.756, 23.557], [3.299, 0.066, 23.606], [3.015, 9.439, 16.552], [-0.06, 3.507, 16.088], [1.612, 3.176, 18.053], [3.298, 3.878, 22.081], [-0.202, 9.128, 22.084], [3.405, 1.166, 19.725], [0.291, 6.371, 15.034], [-0.201, 2.505, 23.55], [6.797, 0.066, 23.611], [1.549, 2.468, 21.596], [5.28, 8.816, 17.934], [3.396, 3.728, 19.941], [3.299, 5.316, 23.608], [3.457, 8.811, 19.882], [8.547, 7.718, 21.6], [5.05, -0.258, 21.792], [10.179, 9.954, 18.248], [7.908, 3.29, 14.894], [5.047, 4.992, 21.793], [6.996, 6.252, 15.852], [6.798, 9.128, 22.086], [6.558, 0.564, 14.865], [1.55, 6.463, 23.18], [8.922, 2.248, 16.103], [8.515, 0.814, 17.695], [6.769, -0.338, 18.303], [8.547, -0.259, 21.797], [6.767, 6.426, 19.421], [5.049, 1.213, 23.18], [6.791, 3.606, 19.915], [8.548, 1.214, 23.181], [5.048, 6.463, 23.182], [6.796, 5.316, 23.606], [5.08, 0.81, 17.765], [3.473, -0.408, 18.369], [4.982, 4.712, 14.211], [-0.201, 0.066, 23.606], [1.549, 1.215, 23.179], [8.492, 3.42, 17.802], [10.062, 8.813, 19.843], [-0.046, 4.508, 17.97], [6.797, 3.879, 22.081], [10.216, 3.709, 19.842], [-0.201, 3.879, 22.08], [8.264, 8.752, 17.837], [0.287, 8.629, 16.889], [6.85, 8.927, 19.963], [8.47, 7.513, 19.482], [1.551, 4.993, 21.789], [8.054, -0.132, 13.868], [3.294, 7.756, 23.551], [8.547, 2.467, 21.597], [3.177, 4.584, 18.089], [4.062, 2.5, 15.055], [1.523, 0.282, 18.305], [4.951, 3.566, 17.811], [1.465, 5.818, 17.964], [5.962, 6.786, 13.896], [2.055, 7.323, 16.252], [6.085, 2.689, 13.675], [3.386, 6.745, 12.676], [8.973, 7.461, 15.92], [7.761, 1.197, 12.319], [2.491, 4.043, 13.548], [10.133, 1.109, 19.683], [9.123, 6.112, 18.109], [7.836, 8.436, 14.08], [6.734, 4.994, 17.722], [4.25, 0.181, 15.136], [0.324, 4.461, 13.915], [3.43, 4.874, 11.488], [9.429, 0.603, 14.993], [4.253, 6.25, 18.293]]}, "notes_on_the_results": {"known_limit": "Where our DFT code holds a lanthanide's 4f shell in the core, it uses pslibrary's PAW files with an added f projector. That projector was set by agreement with VASP, so a repeat in VASP isn't wholly independent. "}, "run_times": ["melt and quench of 2 cells with the learned potential PET-MAD, 64 runs (164 atoms): 2,916 to 4,838 s each on 4 vCPUs (AMD EPYC, Intel Xeon).", "r²SCAN relaxation in our DFT code, 128 runs (164 atoms): 154 to 1,115 s each on 16 vCPUs (AMD EPYC, Intel Xeon).", "HSE06 single point in our DFT code, 4 runs (164 atoms): 474 to 1,267 s each on 16 vCPUs (AMD EPYC, Intel Xeon)."]}